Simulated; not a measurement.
{"formula": "RuBrCl6", "space_group": "C2/c", "property": "electric field gradients and quadrupole couplings", "method": {"name": "r²SCAN+rVV10", "program": "dft", "known_error": "In our tests on 74 crystals, none a known magnet or with a U, 83 quadrupole couplings lay typically 10% from the measured ones, but small ones can be far off, and in four salts with nearly degenerate d orbitals Fe's Mössbauer splittings were mostly 1.6 to 3 times too large."}, "notes": ["The gradients are for atoms at rest. Vzz is the tensor's principal value of largest size. A coupling is the size of eQVzz/h, for the isotope's tabulated quadrupole moment Q (Stone, IAEA, INDC(NDS)-0833, 2021). A site's number counts its element's sites in the structure's order.", "The gradients are those of the magnetic state, whose order, uneven filling of the orbitals or slight distortion can give a site a gradient or an asymmetry that the structure's symmetry forbids. Where it makes a site's atoms differ, the largest is given. An NQR line leaves out the hyperfine field of that order, which would split it.", "The remaining notes are on the crystal's structure and ground state.", "Without a U, the gap in r²SCAN+rVV10 of a compound with moments on an open d shell can be several times too narrow.", "r²SCAN+rVV10 can choose the wrong magnetic order, or give one to a crystal that really has none."], "caution": "The crystal's structure or ground state is in some doubt; see the notes after the results.", "structure": {"cell": {"a": 9.822, "b": 8.967, "c": 10.231, "beta": 101.3}, "sites": [["Ru", "4c", 0.25, 0.25, 0], ["Br", "4e", 0, 0.5026, 0.25], ["Cl", "8f", 0.0376, 0.1836, 0.0381], ["Cl", "8f", 0.1706, 0.4984, 0.9517], ["Cl", "8f", 0.1843, 0.1787, 0.7845]], "relaxed_in": "r²SCAN+rVV10", "starting_structure": "a calculated one from the Alexandria database"}, "values": {"sites": {"Ru": {"Vzz_1e21_V_per_m2": 10.3, "asymmetry": 0.28, "isotope": "101Ru", "quadrupole_coupling_size_MHz": 115, "highest_NQR_line_MHz": 34.0}, "Br": {"Vzz_1e21_V_per_m2": 127, "asymmetry": 0.01, "isotope": "79Br", "quadrupole_coupling_size_MHz": 945, "highest_NQR_line_MHz": 473}, "Cl1": {"Vzz_1e21_V_per_m2": 16.4, "asymmetry": 0.54, "Vzz_axis": "towards a neighbouring Ru", "isotope": "35Cl", "quadrupole_coupling_size_MHz": 32.3, "highest_NQR_line_MHz": 16.9}, "Cl2": {"Vzz_1e21_V_per_m2": -23.3, "asymmetry": 0.68, "Vzz_axis": "at 90° to its shortest bond (to Ru)", "isotope": "35Cl", "quadrupole_coupling_size_MHz": 46.1, "highest_NQR_line_MHz": 24.8}, "Cl3": {"Vzz_1e21_V_per_m2": 15.2, "asymmetry": 0.77, "Vzz_axis": "towards a neighbouring Ru", "isotope": "35Cl", "quadrupole_coupling_size_MHz": 30.1, "highest_NQR_line_MHz": 16.5}}}, "ground_state": {"method": "r²SCAN+rVV10", "program": "dft", "energy_above_hull_meV_per_atom": 42, "magnetic_order": "antiferromagnetic"}, "notes_on_the_results": {"notes": ["By Löwdin's projections, Cl1's p orbital along the axis of Vzz holds 1.59 electrons, and the two across it 1.84 each on average; Cl2's p orbital along the axis of Vzz holds 1.95 electrons, and the two across it 1.59 each on average; Cl3's p orbital along the axis of Vzz holds 1.59 electrons, and the two across it 1.83 each on average. These counts move charge from anions to cations, so they compare only between sites with like neighbours, and to about 0.03 electron. In our tests such counts followed large changes of a gradient, but not always those of about 10%.", "The remaining notes are on the crystal's structure and ground state.", "The ground state leaves out spin–orbit coupling, which is strong on Ru, and can change or remove the moments, and with them the order and any gap."]}, "run_times": {"this_property": ["r²SCAN+rVV10 single point with electric field gradients (32 atoms, 48 k-points, spin-polarised): 1.8 min on 16 vCPUs (Intel Xeon).", "r²SCAN+rVV10 single point (32 atoms, 48 k-points, spin-polarised): 2.1 min on 16 vCPUs (Intel Xeon).", "Together these used 62 vCPU-minutes."]}}